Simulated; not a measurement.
{"formula": "Co8Ge", "space_group": "I4/mmm", "property": "Bader charges", "method": {"name": "r²SCAN, with Bader's analysis of the density", "program": "our DFT code", "known_error": "In our tests on over 100 crystals, our DFT code's and VASP's mean charges of an element differed by 0.01 e in the median, and by about 0.3 e at most, in perchlorates, where our DFT code's match a calculation with all the electrons."}, "notes": ["A Bader charge is not an oxidation state: in a salt it's usually smaller, and in an alloy it also counts how the atoms share the space.", "Our own script averages the atoms' charges, and gives any maximum of the density on a bond between two like atoms of a non-metal or metalloid to those atoms.", "Electrons between the atoms, as in an electride, count as an atom's unless the density has a maximum there.", "The remaining notes are on the crystal's structure and ground state.", "r²SCAN puts the magnetic metals Cr, Fe and Co too low in energy beside many of their compounds, so one that has been made can seem unstable, most of all where that element is among its competing phases.", "r²SCAN can give a metal moments that are too large, or that the real one lacks, and can choose the wrong order."], "structure": {"cell": {"a": 7.517, "c": 3.553}, "sites": [["Co", "8h", 0.3284, 0.3284, 0], ["Co", "8i", 0.3391, 0, 0], ["Ge", "2a", 0, 0, 0]], "relaxed_in": "r²SCAN", "starting_structure": "a calculated one from the Alexandria database"}, "values": {"mean_charges_e": {"Co": 0.02, "Ge": -0.15}, "mean_basin_volumes_Å3": {"Co": 10.8, "Ge": 13.7}}, "ground_state": {"method": "r²SCAN", "program": "our DFT code", "energy_above_hull_meV_per_atom": 48, "magnetic_order": "ferromagnetic"}, "run_times": {"this_property": ["Our DFT code, r²SCAN single point with Bader charges (9 atoms, 1,029 k-points, spin-polarised): 3.3 min on 4 vCPUs (Intel Xeon)."]}}